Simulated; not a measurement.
{"formula": "ZrSi2O6", "space_group": "C2/c", "property": "point defect", "of": {"defect": "interstitial H"}, "method": {"name": "r²SCAN supercell at one k-point, searched from several starting structures in PBEsol, corrected for its size, and set against HSE06's band edges", "program": "VASP 6.6.1, with our DFT code for the band edges and the permittivity, and pydefect 0.10.1 for the correction", "known_error": "Hydrogen's levels were 0.07 eV from measured ones on average in eight semiconductors, though in wide gaps it came out deep where a shallow state is also seen; formation energies were 0.5 eV off for Schottky and Frenkel pairs, nearly all in halides, and a like calculation of neutral oxygen vacancies was 0.8 eV off."}, "notes": ["Charges from +1 to −1 were calculated, in a supercell of 72 atoms whose images lie 9.9 Å apart. There, at one mean-value k-point, away from Γ, VASP relaxed eleven defect structures with PBEsol, and then, with r²SCAN, the best at each charge that the defect held. A relaxation stops, often at its first step in the second functional, once it is predicted to gain under 4 meV more in the first or 8 meV in the second, and that gain is counted. One that runs out of steps may have up to 50 meV left. The size correction (after Kumagai and Oba) uses a static permittivity of 6.6 to 8.1 by axis.", "Only its likeliest places were calculated, so a lower one may have been missed. Only the nearest neighbours are listed, so longer bonds may be left out. HSE06 often makes so wide a gap too narrow, by a few tenths of an eV or, in the widest, by over 2 eV, so levels may lie further from one edge or both than is given, and one just inside the true gap may be missed. The edges' error also passes into the formation energies of charged states, and of those with a shallow or localised carrier.", "The remaining notes are on the crystal's structure and ground state.", "The gap in r²SCAN is typically 20 to 30% too narrow, by our tests."], "caution": "Some of these results are doubtful; see the notes after them.", "values": {"host_band_gap_eV": 6.79, "stable_charges": [1, -1], "further_charges_may_be_stable": true, "transition_levels": [{"charges": "+1/-1", "above_valence_band_eV": 4.75, "below_conduction_band_eV": 2.04}], "formation_energy_with_fermi_level_at_valence_band_top_eV": {"+1": -2.36, "-1": 7.14}, "formation_energy_with_fermi_level_in_mid_gap_eV": 1.03, "growth_for_these_energies": {"favours_the_defect": "most", "chemical_potentials_from_elements_at_0_K_eV": {"H": -0.71}, "in_equilibrium_with": ["H₂ gas at 1000 K and 1 bar"]}}, "structure": {"cell": {"a": 9.901, "b": 9.202, "c": 5.373, "beta": 109.2}, "sites": [["Zr", "4e", 0, 0.1175, 0.25], ["Si", "8f", 0.2011, 0.4208, 0.2432], ["O", "8f", 0.1228, 0.0643, 0.6418], ["O", "8f", 0.1447, 0.2553, 0.2124], ["O", "8f", 0.1442, 0.4998, 0.9595]], "relaxed_in": "r²SCAN", "starting_structure": "a calculated one from the Alexandria database"}, "ground_state": {"method": "r²SCAN", "program": "our DFT code", "energy_above_hull_meV_per_atom": 58, "magnetic_order": "none"}, "notes_on_the_results": {"notes": ["Aligned by the mean electrostatic potential, HSE06's valence-band top lies 0.82 eV below r²SCAN's, and its conduction-band bottom 0.38 eV above r²SCAN's, whose gap is 5.58 eV with the supercell's settings. Unless it is said below, a deep level stays put while those edges move, so its depth changes by that edge's shift.", "The level (+1/−1) takes more than one electron at once, but there the charge 0 lies 0.02 eV higher with its electron self-trapped (and its self-interaction taken out), so near that a negative U isn't shown.", "At a charge of +1, it has 1 O at 0.99 Å. At a charge of −1, it has 1 Zr at 1.83 Å.", "The following capture's numbers are only for information, and aren't settled, since one of its two states is never stable. At a charge of 0 the defect can capture a hole from the valence-band top, which frees 4.77 eV. The atoms then move, by 2.1 amu^½ Å in mass-weighted distance, and give 1.07 eV to phonons, so the emission peaks at 3.70 eV. Of that relaxation, 0.38 eV is the correction for the cell's size, mostly for the ions' polarisation beyond it. The motion and its forces are only those within the cell. By the forces that set off that motion, the phonons' mean energy is 86 meV, and so the Huang–Rhys factor is 12. That makes the band 0.71 eV wide at half its height in the cold, and 0.74 eV at 300 K. The two states' parabolas cross 3.2 eV up, which is the classical barrier to capture without light. Any error in HSE06's gap passes into these energies. This capture is at the level (+1/0), 4.77 eV above the valence-band top and 2.01 eV below the conduction-band bottom. That isn't among the levels above, since the state at a charge of 0 misses being stable by 0.02 eV where it comes nearest. In that state the electron traps itself. 80% of its orbital is on one Zr. The Zr's 6 bonds to O, of 1.94 to 2.25 Å, lengthen by between 0.03 and 0.13 Å.", "With the Fermi level at the valence-band top, the formation energy is 2.41 eV at a charge of 0. By these runs that charge is never stable.", "H₂ is taken as no richer than at 1000 K and 1 bar, and all else is at 0 K. Steam and hydrogen's other gaseous compounds are counted only as solids at 0 K, so in a crystal that hydrogen reduces easily the true formation energy is higher. With the Fermi level less than 2.36 eV above the valence-band top its energy is below zero, so it would form until it had pushed the Fermi level back."]}, "run_times": {"this_property": ["Our DFT code, r²SCAN single point (18 atoms, 45 k-points): 8 s on 4 vCPUs (Intel Xeon 6975P-C).", "Our DFT code, HSE06 single point with band energies (18 atoms, 24 k-points, bands at 3 k-points): 52 s on 16 vCPUs (Intel Xeon).", "Our DFT code, r²SCAN single point with band energies (18 atoms, 90 k-points, bands at 4 k-points): 53 s on 4 vCPUs (AMD EPYC 7R43).", "Our DFT code, r²SCAN DFPT Γ-point phonons, permittivity and Born charges with their ground state (18 atoms, 45 k-points, further k-points of its own for the field's response): 26 s on 16 vCPUs (AMD EPYC).", "pydefect, finite-size charge corrections, 16 runs: 2 to 4 s each on 4 vCPUs (AMD EPYC), summing to 43 s.", "Its runs, timed or not, include those on the perfect crystal, and any on an element, but not those behind its hull of competing phases."]}}